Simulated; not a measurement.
{"formula": "LiBa4Pu3O12", "space_group": "C2/m", "property": "lattice thermal conductivity", "of": {"temperature_K": 300}, "method": {"name": "harmonic phonons by finite displacements in r²SCAN", "program": "Our DFT code for the forces and phonopy 4.13 for the interpolation, with our own scripts for the force constants and sums", "known_error": "In our tests of r²SCAN, 11 of 136 crystals with a measured structure had an imaginary mode, and in 7 crystals whose lowest mode was at 20i to 73i cm⁻¹, VASP's lay within 9 cm⁻¹ of it."}, "notes": ["Wavevectors q are in the reciprocal axes of the conventional cell.", "The vibrations are calculated without spin–orbit coupling, which can shift them with such heavy atoms.", "We haven't tested the vibrations of any compound of Np, Pu, Am or Cm against measurement.", "The remaining notes are on the crystal's structure and ground state.", "A partly filled 5f shell has several states in r²SCAN, and a calculation can end in one that is up to 0.1 eV per atom above the lowest, with another gap and another ranking of the magnetic orders. An order of the 5f electrons can distort a crystal far more here than it really does: in our tests it strained a cubic one by 3.5%.", "r²SCAN puts the filled 5f levels of plutonium too high and the empty ones too low, so the real gap may be much wider than r²SCAN's, as it was by 1.5 to 2 eV in our tests of three dioxides.", "r²SCAN can choose the wrong magnetic order, or give one to a crystal that really has none."], "caution": "Some of these results are doubtful; see the notes after them.", "values": {"conductivity_W_per_m_K": null}, "structure": {"cell": {"a": 8.616, "b": 12.264, "c": 7.468, "beta": 125.13}, "sites": [["Li", "2a", 0, 0, 0], ["Ba", "2c", 0, 0, 0.5], ["Ba", "2d", 0, 0.5, 0.5], ["Ba", "4e", 0.25, 0.25, 0], ["Pu", "2b", 0, 0.5, 0], ["Pu", "4f", 0.25, 0.25, 0.5], ["O", "4h", 0, 0.2203, 0.5], ["O", "4i", 0.2438, 0, 0.9487], ["O", "8j", 0.0876, 0.3733, 0.2461], ["O", "8j", 0.1597, 0.1357, 0.2681]], "relaxed_in": "r²SCAN", "starting_structure": "a calculated one from the Alexandria database"}, "ground_state": {"method": "r²SCAN", "program": "our DFT code", "energy_above_hull_meV_per_atom": 0, "magnetic_order": "ferrimagnetic", "kind_of_order_is_decided_in_this_method": false}, "notes_on_the_results": {"notes": ["No conductivity was calculated, since the Boltzmann equation needs every phonon to be real.", "There are imaginary modes at 6 of the 6 wavevectors that were calculated. The lowest calculated mode is 179i cm⁻¹ at q = (0, 0, 1/2). It has 66% of its kinetic energy on Li and 32% on O. Li moves furthest. So the crystal would distort at 0 K, unless zero-point motion prevents it. Heat can make such a structure stable, which harmonic phonons can't show.", "The remaining notes are on the crystal's structure and ground state.", "The crystal's relaxation began in space group Im-3m with 20 atoms in the primitive cell, and didn't keep that symmetry.", "The ground state's moments on plutonium are the spins alone, without the orbital moments that spin–orbit coupling brings. The real moments on plutonium, and their order, may be quite different, or they may vanish.", "The magnetic order is undecided, since the lowest states are too close to rank with confidence.", "The gap depends on the order: in r²SCAN and on the same k-points, another state, with opposed spins and no net moment, has a gap that is 0.30 eV wider."]}, "run_times": {"this_property": ["Our DFT code, r²SCAN single point, 153 runs (spin-polarised): from 3.5 min (20 atoms, 192 k-points) to 97 min (40 atoms, 96 k-points) on 16 vCPUs, summing to 71 h.", "Our DFT code, r²SCAN single point, 8 runs (40 atoms, 96 k-points, spin-polarised): 10 to 29 min each on 32 vCPUs, summing to 2.7 h.", "Our DFT code, r²SCAN single point, with its SCF unconverged, 3 runs (40 atoms, 96 k-points, spin-polarised): 34 to 41 min each on 16 vCPUs (Intel Xeon), summing to 1.9 h.", "Our DFT code, PBEsol+U single point, 6 runs (20 atoms, 3×3×3 k-mesh, spin-polarised): from 43 s to 72 s (light settings) on 4 vCPUs (Intel Xeon), summing to 5.4 min.", "Our DFT code, PBEsol+U search for the lowest filling of the orbitals, 3 runs (20 atoms, 8 k-points, spin-polarised, light settings): 17 s to 2.5 min each on 4 vCPUs (Intel Xeon), summing to 4.1 min.", "Our DFT code, PBEsol+U relaxation, 4 runs (20 atoms, spin-polarised): from 54 s (3×3×3 k-mesh, 6 steps) to 11 min (3×3×3 k-mesh, 22 steps) on 16 vCPUs (Intel Xeon), summing to 18 min.", "Our DFT code, PBEsol+U single point with band energies, 2 runs (20 atoms, 5×5×5 k-mesh, spin-polarised): 40 s (bands at 125 k-points) and 50 s (bands at 14 k-points) on 16 vCPUs.", "Our DFT code, PBEsol+U DFPT permittivity and Born charges with their ground state (20 atoms, 4×4×4 k-mesh, 4×4×4 k-mesh for the field's response in a reduced basis, spin-polarised): 7.6 min on 16 vCPUs (Intel Xeon).", "phonopy, phonon spectrum and thermal properties from given force constants (20 atoms): 7 s on 4 vCPUs (AMD EPYC).", "phonopy, phonon density of states from given force constants (20 atoms): 3 s on 4 vCPUs (AMD EPYC).", "Together these used 1254 vCPU-hours."]}}